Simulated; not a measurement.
{"formula": "CuScSnSeS2", "space_group": "Cmcm", "property": "effective masses", "method": {"name": "r²SCAN without spin–orbit coupling or phonons, as the bare bands' conductivity masses, averaged over each edge's carriers at 300 K", "program": "The DFT code and BoltzTraP2 26.3.1", "known_error": "In our tests against HSE06 with spin–orbit coupling, r²SCAN's mean masses were 8% off for the electrons of 12 semiconductors and 13% off for the holes of nine, which were mostly too light."}, "notes": ["A carrier's mass is the harmonic mean over directions.", "The distance to the next band is the least at one k-point, among the states within 0.1 eV of the edge.", "Spin–orbit coupling on its heavy atoms can change the masses markedly.", "Coordinates of k are in the reciprocal axes of the conventional cell.", "The remaining notes are on the crystal's structure and ground state.", "r²SCAN puts Cu's and Ag's filled d levels too high, so such a compound's gap is typically 0.6 to 1.1 eV too narrow, and can close."], "caution": "Some of these results are doubtful; see the notes after them.", "values": {"electron_mass_mₑ": 0.56, "electron_masses_by_direction_mₑ": {"along a": 0.42, "along b": 0.61, "along c": 0.73}, "electron_density_of_states_mass_mₑ": 1.4, "effective_density_of_conduction_states_at_300_K_per_cm3": 4.1e+19, "conduction_bottom_at": "near k = (0.38, 0.95, 0)", "distance_to_the_next_conduction_band_eV": 0.35, "hole_mass_mₑ": 1.0, "hole_masses_by_direction_mₑ": {"along b": 0.73, "along a": 0.78, "along c": 4.0}, "hole_density_of_states_mass_mₑ": 1.8, "effective_density_of_valence_states_at_300_K_per_cm3": 6e+19, "valence_top_at": "Γ", "distance_to_the_next_valence_band_eV": 0.0}, "structure": {"cell": {"a": 3.803, "b": 12.922, "c": 10.065}, "sites": [["Cu", "4c", 0, 0.4658, 0.25], ["Sc", "4a", 0, 0, 0], ["Sn", "4c", 0, 0.7689, 0.25], ["Se", "4c", 0, 0.086, 0.25], ["S", "8f", 0, 0.3691, 0.0615]], "relaxed_in": "r²SCAN", "starting_structure": "a calculated one from the Open Quantum Materials Database"}, "ground_state": {"method": "r²SCAN", "program": "dft", "energy_above_hull_meV_per_atom": 102, "magnetic_order": "none"}, "notes_on_the_results": {"notes": ["HSE06 puts the valence top near k = (0, 0, 0.28), so the holes' masses may differ from these."]}, "run_times": {"this_property": ["r²SCAN single point with band energies, 6 runs (12 atoms, 96 k-points): from 9 s (bands at 66 k-points) to 33 s (bands at 320 k-points) on 16 vCPUs (AMD EPYC), summing to 1.8 min.", "r²SCAN single point with band energies (12 atoms, 96 k-points, bands at 1 k-point): 11 s on 4 vCPUs (AMD EPYC).", "BoltzTraP2, band interpolation and Boltzmann transport (12 atoms, 6 bands, 820 irreducible k-points): 46 s on 4 vCPUs (AMD EPYC).", "Together these used 33 vCPU-minutes."]}}